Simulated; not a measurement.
{"formula": "Y5Mg4Ga", "space_group": "P4/mmm", "property": "orbital make-up of the electronic states", "method": {"name": "r²SCAN, with Löwdin's projections of the states", "program": "our DFT code", "known_error": "In our tests on 61 crystals, our DFT code and VASP agreed within 0.05 eV on a centre and 1 point on a share nine times in ten, but another choice of orbitals often changes a share by 10 to 60% of itself, and typically moves a centre by 0.1 eV, or by 0.3 for an early metal's d and 0.7 for a metal's p."}, "notes": ["Our DFT code projects the states on free atoms' orbitals, made orthogonal by Löwdin's method, and our own script averages over energy, so counts and shares are approximate.", "A shell's centre is the mean energy of the middle 80% of its filled states, over all its element's atoms, and its marks are the means around their 10% and 90% points. Its count includes its share of the bonds, so a formally empty shell has one too.", "Energies are from the Fermi level, and states are counted down to −17 eV. A shell may have gaps between its marks, so its centre is a mean and needn't be a level. Weight in a distant band can pull a mark far out, and the centre too.", "Densities of states are of both spins, and are converged to about 5%, except beside narrow peaks and in dips. Those at the Fermi level are averaged over about 0.1 eV, so beside a steep edge they take in its tail.", "The rest of the states lies in shells that aren't named, such as most elements' outer s, or in no orbital, as between the atoms. Most metals' empty p shells aren't projected on, so their neighbours' counts and shares take in part of that weight.", "The d shell of Y is wide enough to take in part of the neighbours' states, so its weight in the filled states and at the Fermi level can be too high."], "caution": "The crystal's structure or ground state is in some doubt; see the notes after the results.", "values": {"filled_shells": {"Y 4d": {"electrons_per_atom": 2.4, "centre_eV": -1.21, "lower_mark_eV": -3.2, "upper_mark_eV": -0.2}, "Ga 4s": {"electrons_per_atom": 1.2, "centre_eV": -6.29, "lower_mark_eV": -7.4, "upper_mark_eV": -3.9}, "Ga 4p": {"electrons_per_atom": 2.5, "centre_eV": -1.86, "lower_mark_eV": -4.1, "upper_mark_eV": -0.5}}, "states_at_the_fermi_level_per_eV_per_atom": 0.72, "mean_states_per_eV_per_atom_in_ranges_from_the_fermi_level": {"−1.5 to 0 eV": 0.79, "−0.3 to 0 eV": 0.94, "0 to 0.3 eV": 0.75, "0 to 1.5 eV": 0.8}, "shares_at_the_fermi_level_percent": {"Y 4d": 73, "Ga 4p": 4, "the rest": 23}, "states_at_the_fermi_level_per_eV_per_atom_of_its_element": {"Y 4d": 1.05, "Ga 4s": 0.018, "Ga 4p": 0.31}}, "structure": {"cell": {"a": 3.73, "c": 19.11}, "sites": [["Y", "1a", 0, 0, 0], ["Y", "2g", 0, 0, 0.2067], ["Y", "2g", 0, 0, 0.4114], ["Mg", "2h", 0.5, 0.5, 0.1035], ["Mg", "2h", 0.5, 0.5, 0.3074], ["Ga", "1d", 0.5, 0.5, 0.5]], "relaxed_in": "r²SCAN", "starting_structure": "a calculated one from the Alexandria database"}, "ground_state": {"method": "r²SCAN", "program": "our DFT code", "energy_above_hull_meV_per_atom": 24, "magnetic_order": "ferromagnetic", "kind_of_order_is_decided_in_this_method": false}, "notes_on_the_results": {"notes": ["Within 1.5 eV of the Fermi level the density of states, per eV and atom and averaged over about 0.1 eV, is highest (1.03) at −0.20 eV. It stays above half of that from −1.63 to +0.47 eV, which reaches beyond those 1.5 eV. Within 1.5 eV of the Fermi level it is lowest (0.51) at +0.50 eV.", "The remaining notes are on the crystal's structure and ground state.", "The magnetic order is undecided, since a rougher run with opposed spins, which are slight within the atomic spheres, ended near or below parallel spins and wasn't followed up. DFT often gives a metal weak moments that the real one lacks, so this one's may not be real."]}, "run_times": {"this_property": ["Our DFT code, r²SCAN single point with density of states (10 atoms, 300 k-points, 1,296-point k-mesh for the density of states, spin-polarised): 49 s on 16 vCPUs (AMD EPYC)."]}}